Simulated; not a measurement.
{"series": "AlN with n Ca on cation sites and n Zr on cation sites, in a cell of 48 formula units, as a film at +2% strain", "what_changes": "the number n", "about": "These values are gathered from the members' own records, and the series may have further members that aren't given here. A pair of members is compared in the methods that have both. The methods disagree on it if two put it in opposite orders, each by more than any stated margin, and it's otherwise too close to tell if one is within that margin. Signs are counted likewise. A percentage is null where the mean size is within the margin. Agreement between methods doesn't show that they're right.", "quantities": [{"quantity": "the wurtzite phase's gap, in eV", "methods_and_checks": ["DFT, from structures that the learned potential PET-MAD proposed. Each semilocal functional has its own relaxations, and any other method is a single point on those of r²SCAN+rVV10. A film is a bulk cell, strained from its own composition's stress-free wurtzite phase. The gap counts a defect's level. The nearest checks against measurements follow. The HSE06 gap, against AlScN, AlBN, AlYN and ZnMgO films: 12% off on 13 values (mark 10%); the changes are 39% off; 7 of 8 go the right way. This missed our marks."], "members": [{"member": "n = 0 (Al48N48)", "r²SCAN+rVV10": 4.47, "r²SCAN": 4.48, "PBEsol": 3.7, "LDA": 4.0, "HSE06": 5.2, "G₀W₀@r²SCAN": 5.96}, {"member": "n = 4 (Al40Ca4Zr4N48)", "r²SCAN+rVV10": 2.61, "r²SCAN": 2.62, "PBEsol": 2.24, "LDA": 2.21, "HSE06": 3.44}, {"member": "n = 8 (Al32Ca8Zr8N48)", "r²SCAN+rVV10": 1.82, "r²SCAN": 1.85, "PBEsol": 1.48, "LDA": 1.42, "HSE06": 2.59}], "agreement": {"margin": 0.03, "all methods": {"on_each_member's_sign": {"agree": 3, "disagree": 0}, "on_each_pair's_order": {"agree": 3, "disagree": 0}}, "r²SCAN against r²SCAN+rVV10": {"on_each_member's_sign": {"agree": 3, "disagree": 0}, "on_each_pair's_order": {"agree": 3, "disagree": 0}, "mean_difference": 0.0167, "mean_absolute_difference_as_percent_of_the_mean_size": 0.6, "mean_absolute_difference_in_changes_between_members_as_percent_of_their_mean_size": 0.8}, "PBEsol against r²SCAN+rVV10": {"on_each_member's_sign": {"agree": 3, "disagree": 0}, "on_each_pair's_order": {"agree": 3, "disagree": 0}, "mean_difference": -0.493, "mean_absolute_difference_as_percent_of_the_mean_size": 16.6, "mean_absolute_difference_in_changes_between_members_as_percent_of_their_mean_size": 16.2}, "LDA against r²SCAN+rVV10": {"on_each_member's_sign": {"agree": 3, "disagree": 0}, "on_each_pair's_order": {"agree": 3, "disagree": 0}, "mean_difference": -0.423, "mean_absolute_difference_as_percent_of_the_mean_size": 14.3, "mean_absolute_difference_in_changes_between_members_as_percent_of_their_mean_size": 2.6}, "HSE06 against r²SCAN+rVV10": {"on_each_member's_sign": {"agree": 3, "disagree": 0}, "on_each_pair's_order": {"agree": 3, "disagree": 0}, "mean_difference": 0.777, "mean_absolute_difference_as_percent_of_the_mean_size": 26.2, "mean_absolute_difference_in_changes_between_members_as_percent_of_their_mean_size": 3.8}}}, {"quantity": "the barrier to uniform reversal by the layered hexagonal structure, in meV per formula unit", "methods_and_checks": ["DFT, from structures that the learned potential PET-MAD proposed. Each semilocal functional has its own relaxations, and any other method is a single point on those of r²SCAN+rVV10. A film is a bulk cell, strained from its own composition's stress-free wurtzite phase. A barrier is its top over the starting state, so it leaves out the larger climb from any lower structure on the way. Barriers have no measured values. The nearest checks against measurements follow, for r²SCAN+rVV10. The steepest slope of a uniform reversal's energy against its polarisation, in stress-free cells, against alloy films' coercive fields: 4.0 times as large on 9 values (mark 50%). This missed our marks. In clamped AlScN it's 6 times. Films switch by nuclei and moving walls. That slope's relative changes, against those of coercive fields: the changes are 39% off; 12 of 14 go the right way. This met our marks."], "members": [{"member": "n = 0 (Al48N48)", "r²SCAN+rVV10": 282.4, "r²SCAN": 290.3, "PBEsol": 250.1, "LDA": 252.0, "HSE06": 280.7, "RPA@r²SCAN": 287.3}, {"member": "n = 4 (Al40Ca4Zr4N48)", "r²SCAN+rVV10": 237.5, "r²SCAN": 245.0, "PBEsol": 197.8, "LDA": 196.4, "HSE06": 234.4}, {"member": "n = 8 (Al32Ca8Zr8N48)", "r²SCAN+rVV10": 198.6, "r²SCAN": 208.0, "PBEsol": 159.6, "LDA": 154.5, "HSE06": 198.0}], "agreement": {"margin": 2.0, "all methods": {"on_each_member's_sign": {"agree": 3, "disagree": 0}, "on_each_pair's_order": {"agree": 3, "disagree": 0}}, "r²SCAN against r²SCAN+rVV10": {"on_each_member's_sign": {"agree": 3, "disagree": 0}, "on_each_pair's_order": {"agree": 3, "disagree": 0}, "mean_difference": 8.27, "mean_absolute_difference_as_percent_of_the_mean_size": 3.5, "mean_absolute_difference_in_changes_between_members_as_percent_of_their_mean_size": 2.3}, "PBEsol against r²SCAN+rVV10": {"on_each_member's_sign": {"agree": 3, "disagree": 0}, "on_each_pair's_order": {"agree": 3, "disagree": 0}, "mean_difference": -37.0, "mean_absolute_difference_as_percent_of_the_mean_size": 15.4, "mean_absolute_difference_in_changes_between_members_as_percent_of_their_mean_size": 8.8}, "LDA against r²SCAN+rVV10": {"on_each_member's_sign": {"agree": 3, "disagree": 0}, "on_each_pair's_order": {"agree": 3, "disagree": 0}, "mean_difference": -38.5, "mean_absolute_difference_as_percent_of_the_mean_size": 16.1, "mean_absolute_difference_in_changes_between_members_as_percent_of_their_mean_size": 16.3}, "HSE06 against r²SCAN+rVV10": {"on_each_member's_sign": {"agree": 3, "disagree": 0}, "on_each_pair's_order": {"agree": 3, "disagree": 0}, "mean_difference": -1.8, "mean_absolute_difference_as_percent_of_the_mean_size": 0.8, "mean_absolute_difference_in_changes_between_members_as_percent_of_their_mean_size": 3.0}}}, {"quantity": "the barrier on the lowest free path found, in meV per formula unit", "methods_and_checks": ["DFT, from structures that the learned potential PET-MAD proposed. Each semilocal functional has its own relaxations, and any other method is a single point on those of r²SCAN+rVV10. A film is a bulk cell, strained from its own composition's stress-free wurtzite phase. A barrier is its top over the starting state, so it leaves out the larger climb from any lower structure on the way. On a free path the rows of atoms needn't reverse in step, so its barrier depends on the cell's size. The main method is r²SCAN+rVV10. The other methods have only the saddle that is highest in the main one. Barriers have no measured values. The nearest checks against measurements follow, for r²SCAN+rVV10. The steepest slope of a uniform reversal's energy against its polarisation, in stress-free cells, against alloy films' coercive fields: 4.0 times as large on 9 values (mark 50%). This missed our marks. In clamped AlScN it's 6 times. Films switch by nuclei and moving walls. That slope's relative changes, against those of coercive fields: the changes are 39% off; 12 of 14 go the right way. This met our marks."], "members": [{"member": "n = 0 (Al48N48)", "r²SCAN+rVV10": 86.8, "r²SCAN": 83.9, "PBEsol": 84.0, "LDA": 87.0, "HSE06": 84.4}, {"member": "n = 4 (Al40Ca4Zr4N48)", "r²SCAN+rVV10": 62.4, "r²SCAN": 60.5, "PBEsol": 58.8, "LDA": 60.9, "HSE06": 60.1}, {"member": "n = 8 (Al32Ca8Zr8N48)", "r²SCAN+rVV10": 38.2, "r²SCAN": 37.6, "PBEsol": 35.2, "LDA": 34.7, "HSE06": 37.3}], "agreement": {"margin": 2.0, "all methods": {"on_each_member's_sign": {"agree": 3, "disagree": 0}, "on_each_pair's_order": {"agree": 3, "disagree": 0}}, "r²SCAN against r²SCAN+rVV10": {"on_each_member's_sign": {"agree": 3, "disagree": 0}, "on_each_pair's_order": {"agree": 3, "disagree": 0}, "mean_difference": -1.8, "mean_absolute_difference_as_percent_of_the_mean_size": 2.9, "mean_absolute_difference_in_changes_between_members_as_percent_of_their_mean_size": 4.7}, "PBEsol against r²SCAN+rVV10": {"on_each_member's_sign": {"agree": 3, "disagree": 0}, "on_each_pair's_order": {"agree": 3, "disagree": 0}, "mean_difference": -3.13, "mean_absolute_difference_as_percent_of_the_mean_size": 5.0, "mean_absolute_difference_in_changes_between_members_as_percent_of_their_mean_size": 1.6}, "LDA against r²SCAN+rVV10": {"on_each_member's_sign": {"agree": 3, "disagree": 0}, "on_each_pair's_order": {"agree": 3, "disagree": 0}, "mean_difference": -1.6, "mean_absolute_difference_as_percent_of_the_mean_size": 2.8, "mean_absolute_difference_in_changes_between_members_as_percent_of_their_mean_size": 7.6}, "HSE06 against r²SCAN+rVV10": {"on_each_member's_sign": {"agree": 3, "disagree": 0}, "on_each_pair's_order": {"agree": 3, "disagree": 0}, "mean_difference": -1.87, "mean_absolute_difference_as_percent_of_the_mean_size": 3.0, "mean_absolute_difference_in_changes_between_members_as_percent_of_their_mean_size": 3.1}}}, {"quantity": "the polarisation that reverses by the layered hexagonal structure, in μC/cm²", "methods_and_checks": ["DFT, from structures that the learned potential PET-MAD proposed. Each semilocal functional has its own relaxations, and any other method is a single point on those of r²SCAN+rVV10. A film is a bulk cell, strained from its own composition's stress-free wurtzite phase. The nearest checks against measurements follow, for r²SCAN+rVV10. The polarisation, against the remanent one of AlScN, AlBN, AlYN, AlGdN, GaScN and ZnMgO films: 7% off on 15 values (mark 10%); the changes are 37% off; 6 of 6 go the right way. This met our marks."], "members": [{"member": "n = 0 (Al48N48)", "r²SCAN+rVV10": 125.6, "r²SCAN": 125.4, "PBEsol": 124.0, "LDA": 126.0}, {"member": "n = 4 (Al40Ca4Zr4N48)", "r²SCAN+rVV10": 111.1, "r²SCAN": 111.3, "PBEsol": 109.1, "LDA": 110.0}, {"member": "n = 8 (Al32Ca8Zr8N48)", "r²SCAN+rVV10": 99.6, "r²SCAN": 100.1, "PBEsol": 97.5, "LDA": 97.7}], "agreement": {"margin": 0.3, "all methods": {"on_each_member's_sign": {"agree": 3, "disagree": 0}, "on_each_pair's_order": {"agree": 3, "disagree": 0}}, "r²SCAN against r²SCAN+rVV10": {"on_each_member's_sign": {"agree": 3, "disagree": 0}, "on_each_pair's_order": {"agree": 3, "disagree": 0}, "mean_difference": 0.167, "mean_absolute_difference_as_percent_of_the_mean_size": 0.3, "mean_absolute_difference_in_changes_between_members_as_percent_of_their_mean_size": 2.7}, "PBEsol against r²SCAN+rVV10": {"on_each_member's_sign": {"agree": 3, "disagree": 0}, "on_each_pair's_order": {"agree": 3, "disagree": 0}, "mean_difference": -1.9, "mean_absolute_difference_as_percent_of_the_mean_size": 1.7, "mean_absolute_difference_in_changes_between_members_as_percent_of_their_mean_size": 1.9}, "LDA against r²SCAN+rVV10": {"on_each_member's_sign": {"agree": 3, "disagree": 0}, "on_each_pair's_order": {"agree": 3, "disagree": 0}, "mean_difference": -0.867, "mean_absolute_difference_as_percent_of_the_mean_size": 1.0, "mean_absolute_difference_in_changes_between_members_as_percent_of_their_mean_size": 8.8}}}]}